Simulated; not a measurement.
{"series": "Responses to fields and strains: Hf0.5Zr0.5O2 with n Sr on cation sites and n anion vacancies, in a cell of 32 formula units, as a (111) film at +2% strain", "what_changes": "the number n", "about": "These values are gathered from the members' own records, and the series may have further members that aren't given here. A pair of members is compared in the methods that have both. The methods disagree on it if two put it in opposite orders, each by more than any stated margin, and it's otherwise too close to tell if one is within that margin. Signs are counted likewise. A percentage is null where the mean size is within the margin. Agreement between methods doesn't show that they're right.", "quantities": [{"quantity": "the polar phase's static permittivity normal to the film", "methods_and_checks": ["DFT, for one domain at 0 K, from structures that the learned potential PET-MAD proposed. Each functional has its own relaxations. Against measurements, the static permittivity of stress-free cells in r²SCAN+rVV10 had errors of −31 to +145% (8 values) in HfO2 and its alloys and −11 to +27% (6 values) in ZrO2 and its alloys."], "members": [{"member": "n = 0 (Hf16Zr16O64)", "r²SCAN+rVV10": 23.8, "r²SCAN": 24.7, "PBEsol": 25.2, "LDA": 23.6}, {"member": "n = 1 (Zr16Hf15SrO63)", "r²SCAN+rVV10": 24.4, "r²SCAN": 25.2, "PBEsol": 25.7, "LDA": 24.6}, {"member": "n = 2 (Hf15Zr15Sr2O62)", "note": "In r²SCAN and PBEsol the polar cell lies 30 to 34% of the way from the pure phase to the tetragonal phase, so its piezoelectric constants can be far from an undistorted one's. The polar phase's ions don't respond linearly to fields of ±1 MV/cm in r²SCAN+rVV10, so its linear values may hold only for much smaller ones. The polar phase's atoms moved further after its cell was relaxed, which leaves a stress of 1.5 GPa in PBEsol.", "r²SCAN+rVV10": 26.9, "r²SCAN": 29.8, "PBEsol": 30.8, "LDA": 30.3}], "agreement": {"margin": 0.3, "all methods": {"on_each_member's_sign": {"agree": 3, "disagree": 0}, "on_each_pair's_order": {"agree": 3, "disagree": 0}}, "r²SCAN against r²SCAN+rVV10": {"on_each_member's_sign": {"agree": 3, "disagree": 0}, "on_each_pair's_order": {"agree": 3, "disagree": 0}, "mean_difference": 1.53, "mean_absolute_difference_as_percent_of_the_mean_size": 6.1, "mean_absolute_difference_in_changes_between_members_as_percent_of_their_mean_size": 67.7}, "PBEsol against r²SCAN+rVV10": {"on_each_member's_sign": {"agree": 3, "disagree": 0}, "on_each_pair's_order": {"agree": 3, "disagree": 0}, "mean_difference": 2.2, "mean_absolute_difference_as_percent_of_the_mean_size": 8.8, "mean_absolute_difference_in_changes_between_members_as_percent_of_their_mean_size": 83.9}, "LDA against r²SCAN+rVV10": {"on_each_member's_sign": {"agree": 3, "disagree": 0}, "on_each_pair's_order": {"agree": 3, "disagree": 0}, "mean_difference": 1.13, "mean_absolute_difference_as_percent_of_the_mean_size": 5.1, "mean_absolute_difference_in_changes_between_members_as_percent_of_their_mean_size": 116.1}}}, {"quantity": "the polar phase's e33, in C/m²", "methods_and_checks": ["DFT, for one domain at 0 K, from structures that the learned potential PET-MAD proposed. Each functional has its own relaxations. Signs are for an axis along the polarisation, as counted from the fluorite structure. This quantity wasn't checked against measurements in HfO2 or ZrO2."], "members": [{"member": "n = 0 (Hf16Zr16O64)", "r²SCAN+rVV10": -1.49, "r²SCAN": -1.49, "PBEsol": -1.42, "LDA": -1.47}, {"member": "n = 1 (Zr16Hf15SrO63)", "r²SCAN+rVV10": -1.37, "r²SCAN": -1.36, "PBEsol": -1.27, "LDA": -1.35}, {"member": "n = 2 (Hf15Zr15Sr2O62)", "note": "In r²SCAN and PBEsol the polar cell lies 30 to 34% of the way from the pure phase to the tetragonal phase, so its piezoelectric constants can be far from an undistorted one's. The polar phase's ions don't respond linearly to fields of ±1 MV/cm in r²SCAN+rVV10, so its linear values may hold only for much smaller ones. The polar phase's atoms moved further after its cell was relaxed, which leaves a stress of 1.5 GPa in PBEsol.", "r²SCAN": -1.67, "PBEsol": -1.17, "LDA": -1.28}]}, {"quantity": "the polar phase's d33 with its plane clamped, in pm/V", "methods_and_checks": ["DFT, for one domain at 0 K, from structures that the learned potential PET-MAD proposed. Each functional has its own relaxations. Signs are for an axis along the polarisation, as counted from the fluorite structure. This quantity wasn't checked against measurements in HfO2 or ZrO2."], "members": [{"member": "n = 0 (Hf16Zr16O64)", "r²SCAN+rVV10": -1.32, "r²SCAN": -1.55, "PBEsol": -1.1, "LDA": -0.76}, {"member": "n = 1 (Zr16Hf15SrO63)", "r²SCAN+rVV10": -1.07, "r²SCAN": -1.46, "PBEsol": -0.87, "LDA": -0.01}, {"member": "n = 2 (Hf15Zr15Sr2O62)", "note": "In r²SCAN and PBEsol the polar cell lies 30 to 34% of the way from the pure phase to the tetragonal phase, so its piezoelectric constants can be far from an undistorted one's. The polar phase's ions don't respond linearly to fields of ±1 MV/cm in r²SCAN+rVV10, so its linear values may hold only for much smaller ones. The polar phase's atoms moved further after its cell was relaxed, which leaves a stress of 1.5 GPa in PBEsol.", "r²SCAN": 1.47, "PBEsol": 3.1, "LDA": 8.23}]}, {"quantity": "the monoclinic phase's static permittivity normal to the film, with its long axis (when stress-free) at about 55° to the film's normal, its twofold axis at about 55° to the film's normal and the normal within its obtuse angle", "methods_and_checks": ["DFT, for one domain at 0 K, from structures that the learned potential PET-MAD proposed. Each functional has its own relaxations. Against measurements, the static permittivity of stress-free cells in r²SCAN+rVV10 had errors of −31 to +145% (8 values) in HfO2 and its alloys and −11 to +27% (6 values) in ZrO2 and its alloys."], "members": [{"member": "n = 0 (Hf16Zr16O64)", "r²SCAN+rVV10": 20.5, "r²SCAN": 20.9, "PBEsol": 21.3, "LDA": 20.2}, {"member": "n = 1 (Zr16Hf15SrO63)", "r²SCAN+rVV10": 20.9, "r²SCAN": 21.3, "PBEsol": 21.7, "LDA": 20.4}, {"member": "n = 2 (Hf15Zr15Sr2O62)", "r²SCAN+rVV10": 20.6, "r²SCAN": 21.0, "PBEsol": 21.4, "LDA": 20.2}], "agreement": {"margin": 0.2, "all methods": {"on_each_member's_sign": {"agree": 3, "disagree": 0}, "on_each_pair's_order": {"agree": 0, "disagree": 0, "too_close_to_tell": 3}}, "r²SCAN against r²SCAN+rVV10": {"on_each_member's_sign": {"agree": 3, "disagree": 0}, "on_each_pair's_order": {"agree": 2, "disagree": 0, "too_close_to_tell": 1}, "mean_difference": 0.4, "mean_absolute_difference_as_percent_of_the_mean_size": 1.9, "mean_absolute_difference_in_changes_between_members_as_percent_of_their_mean_size": 0.0}, "PBEsol against r²SCAN+rVV10": {"on_each_member's_sign": {"agree": 3, "disagree": 0}, "on_each_pair's_order": {"agree": 2, "disagree": 0, "too_close_to_tell": 1}, "mean_difference": 0.8, "mean_absolute_difference_as_percent_of_the_mean_size": 3.9, "mean_absolute_difference_in_changes_between_members_as_percent_of_their_mean_size": 0.0}, "LDA against r²SCAN+rVV10": {"on_each_member's_sign": {"agree": 3, "disagree": 0}, "on_each_pair's_order": {"agree": 0, "disagree": 0, "too_close_to_tell": 3}, "mean_difference": -0.4, "mean_absolute_difference_as_percent_of_the_mean_size": 1.9, "mean_absolute_difference_in_changes_between_members_as_percent_of_their_mean_size": 50.0}}}, {"quantity": "the tetragonal phase's static permittivity normal to the film, with its fourfold axis at about 55° to the film's normal", "methods_and_checks": ["DFT, for one domain at 0 K, from structures that the learned potential PET-MAD proposed. Each functional has its own relaxations. Against measurements, the static permittivity of stress-free cells in r²SCAN+rVV10 had errors of −31 to +145% (8 values) in HfO2 and its alloys and −11 to +27% (6 values) in ZrO2 and its alloys."], "members": [{"member": "n = 1 (Zr16Hf15SrO63)", "note": "In every method the tetragonal cell has distorted with the cell's own period, and only 44 to 74% of the Hf and Zr that could have eight bonds keep them. That can halve its permittivity.", "r²SCAN+rVV10": 33.3, "PBEsol": 37.6, "LDA": 28.8}, {"member": "n = 2 (Hf15Zr15Sr2O62)", "note": "In every method the tetragonal cell has distorted with the cell's own period, and only 22% of the Hf and Zr that could have eight bonds keep them. That can halve its permittivity.", "r²SCAN+rVV10": 24.2, "r²SCAN": 25.1, "PBEsol": 26.0, "LDA": 24.0}], "agreement": {"margin": 0.3, "all methods": {"on_each_member's_sign": {"agree": 2, "disagree": 0}, "on_each_pair's_order": {"agree": 1, "disagree": 0}}, "PBEsol against r²SCAN+rVV10": {"on_each_member's_sign": {"agree": 2, "disagree": 0}, "on_each_pair's_order": {"agree": 1, "disagree": 0}, "mean_difference": 3.05, "mean_absolute_difference_as_percent_of_the_mean_size": 10.6, "mean_absolute_difference_in_changes_between_members_as_percent_of_their_mean_size": 27.5}, "LDA against r²SCAN+rVV10": {"on_each_member's_sign": {"agree": 2, "disagree": 0}, "on_each_pair's_order": {"agree": 1, "disagree": 0}, "mean_difference": -2.35, "mean_absolute_difference_as_percent_of_the_mean_size": 8.2, "mean_absolute_difference_in_changes_between_members_as_percent_of_their_mean_size": 47.3}}}]}